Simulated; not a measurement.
{"formula": "NaTl2In3Br6", "space_group": "C2/m", "property": "spin–orbit splittings at the band edges", "method": {"name": "r²SCAN with spin–orbit coupling", "program": "dft", "known_error": "In our tests on 11 semiconductors with no atom heavier than tellurium, r²SCAN's split-off energies were typically 5% under the measured ones (in Carrier and Wei, arXiv:cond-mat/0403409), while its gaps are usually too narrow, and its spin splittings have had only one test against measurement (Sakano et al., arXiv:1205.3005)."}, "notes": ["The bands, and so the gap, were made self-consistent with spin–orbit coupling, with no atom moved.", "The crystal has an inversion, which with time reversal keeps every level twofold, so no band's spins are split.", "Coordinates of k are in the reciprocal axes of the conventional cell.", "The remaining notes are on the crystal's structure and ground state.", "Without spin–orbit coupling, the gap in r²SCAN+rVV10 of a halide of Tl or Pb is typically about 10% too narrow.", "With spin–orbit coupling a gap in r²SCAN+rVV10 is usually too narrow, so it needn't be nearer the real one than the gap without."], "values": {"r²SCAN_gap_without_the_coupling_eV": 2.09, "r²SCAN_gap_with_the_coupling_eV": 1.97, "valence_top_at": "zone-boundary point k = (0.5, 0.5, −0.5)", "conduction_bottom_at": "zone-boundary point k = (0.5, 0.5, −0.5)", "valence_spin_splitting_meV": 0, "valence_spin_splitting_coefficient_α_eV_Å": 0, "conduction_spin_splitting_meV": 0, "conduction_spin_splitting_coefficient_α_eV_Å": 0}, "structure": {"cell": {"a": 8.127, "b": 13.07, "c": 7.894, "beta": 107.17}, "sites": [["Na", "2a", 0, 0, 0], ["Tl", "4g", 0, 0.3406, 0], ["In", "2d", 0, 0.5, 0.5], ["In", "4h", 0, 0.1777, 0.5], ["Br", "4i", 0.2132, 0, 0.7282], ["Br", "8j", 0.2207, 0.1533, 0.2231]], "relaxed_in": "r²SCAN+rVV10", "starting_structure": "a calculated one from the Alexandria database"}, "ground_state": {"method": "r²SCAN+rVV10", "program": "dft", "energy_above_hull_meV_per_atom": 53, "magnetic_order": "none"}, "notes_on_the_results": {"notes": ["Without the coupling, neither edge is a threefold level that lies clear of the other bands, so no split-off energy is given."]}, "run_times": {"this_property": ["r²SCAN single point, 2 runs (12 atoms): 9 s (3×3×3 k-mesh) and 22 s (96 k-points) on 4 vCPUs (Intel Xeon).", "r²SCAN single point with band energies, 2 runs (12 atoms, 3×3×3 k-mesh): 10 s (bands at 43 k-points) and 17 s (bands at 76 k-points) on 16 vCPUs (Intel Xeon).", "r²SCAN+SOC single point with band energies (12 atoms, 3×3×3 k-mesh, with a search for the band edges over many further k-points): 14 s on 16 vCPUs (Intel Xeon).", "Together these used 13 vCPU-minutes."]}}